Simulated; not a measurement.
{"formula": "In4Sn3O12", "space_group": "P1", "property": "point defect", "of": {"defect": "Mg on In's site", "site": ["In", "1a", 0.5343, 0.2897, 0.18]}, "method": {"name": "r²SCAN supercell at one k-point, searched from several starting structures in PBEsol, relaxed in VASP, given its energies by single points in our DFT code, corrected for its size, and set against HSE06's band edges", "program": "VASP 6.6.1 for the supercells' structures, with our DFT code for their energies, our DFT code for the band edges and the permittivity, and pydefect 0.10.1 for the correction", "known_error": "Twenty-four acceptors' levels were 0.26 eV from measured ones on average, and mostly too deep, and localised holes were up to 0.8 eV too deep; formation energies were 0.5 eV off for Schottky and Frenkel pairs, nearly all in halides, and a like calculation of neutral oxygen vacancies was 0.8 eV off. All those tests but the oxygen vacancies' had VASP's energies for the supercells, and not our DFT code's. The cells weren't relaxed again in our DFT code, which would usually change the energies only slightly. A capture's relaxation and emission peak are more sensitive to that."}, "notes": ["O₂ is taken as no richer than at 1000 K and 1 bar, and all else is at 0 K.", "The remaining notes are on the crystal's structure and ground state.", "The gap of an oxide of Zn, Cd, In or tetravalent Sn in r²SCAN is often half the real one."], "caution": "Some of these results are doubtful; see the notes after them.", "values": {"host_band_gap_eV": 2.75, "stable_charges": null, "transition_levels": [{"charges": "+2/+1", "above_valence_band_eV": null, "below_conduction_band_eV": null}, {"charges": "+1/0", "above_valence_band_eV": null, "below_conduction_band_eV": null}, {"charges": "0/-1", "above_valence_band_eV": null, "below_conduction_band_eV": null}], "formation_energy_with_fermi_level_at_valence_band_top_eV": {"+2": null, "+1": null, "0": 1.83, "-1": 2.96}, "formation_energy_with_fermi_level_in_mid_gap_eV": 1.59, "growth_for_these_energies": {"favours_the_defect": "most", "chemical_potentials_from_elements_at_0_K_eV": {"Mg": -4.88, "In": -2.98}, "in_equilibrium_with": ["the phases into which the crystal would decompose, in its place", "O₂ gas at 1000 K and 1 bar", "solid SnO₂ from the Materials Project", "solid Mg₂SnO₄ from Alexandria"]}, "unpaired_electrons": {"+2": null, "+1": 0, "0": 1, "-1": 0}, "capture_of_a_carrier": {"charge_before": 0, "captures": "electron", "zero_phonon_line_eV": 1.61, "relaxation_energy_eV": 1.03, "mean_phonon_energy_meV": 51, "huang_rhys_factor": 20.0, "classical_barrier_to_nonradiative_capture_eV": 0.08, "emission_peak_if_radiative_eV": null, "emission_width_at_300_K_eV": null}}, "structure": {"cell": {"a": 6.184, "b": 6.242, "c": 6.273, "alpha": 99.47, "beta": 99.46, "gamma": 99.46}, "sites": [["In", "1a", 0, 0, 0], ["In", "1a", 0.0924, 0.5525, 0.2547], ["In", "1a", 0.5343, 0.2897, 0.18], ["In", "1a", 0.7058, 0.8153, 0.4666], ["Sn", "1a", 0.2558, 0.0831, 0.5444], ["Sn", "1a", 0.3968, 0.6902, 0.8627], ["Sn", "1a", 0.7922, 0.3746, 0.7243], ["O", "1a", 0.0781, 0.5859, 0.9063], ["O", "1a", 0.2159, 0.2647, 0.294], ["O", "1a", 0.3022, 0.7595, 0.5544], ["O", "1a", 0.3403, 0.0032, 0.9568], ["O", "1a", 0.4521, 0.373, 0.7511], ["O", "1a", 0.478, 0.6252, 0.1739], ["O", "1a", 0.574, 0.105, 0.4609], ["O", "1a", 0.7147, 0.7684, 0.8058], ["O", "1a", 0.8106, 0.2736, 0.0248], ["O", "1a", 0.8144, 0.4975, 0.4479], ["O", "1a", 0.9856, 0.1179, 0.6822], ["O", "1a", 0.9841, 0.8667, 0.2874]], "relaxed_in": "r²SCAN", "starting_structure": "a calculated one from the Materials Project"}, "ground_state": {"method": "r²SCAN", "program": "our DFT code", "energy_above_hull_meV_per_atom": 40, "magnetic_order": "none"}, "notes_on_the_results": {"notes": ["Charges from +3 to −1 were calculated, in a supercell of 76 atoms whose images lie 9.5 Å apart. There, at one mean-value k-point, away from Γ, VASP relaxed 15 defect structures with PBEsol, and then, with r²SCAN, the best at each charge that the defect held. A relaxation stops, often at its first step in the second functional, once it is predicted to gain under 4 meV more in the first or 8 meV in the second, and that gain is counted. One that runs out of steps may have up to 50 meV left. The size correction (after Kumagai and Oba) uses a static permittivity of 15.9 to 19.7 by axis. Of three sites it is on the one that is lowest at a charge of −1, by 0.02 and 0.08 eV in PBEsol. Its other charges were started only there, and on another site its levels may differ. Of the four sites that In has, only three were calculated.", "Aligned by the mean electrostatic potential, HSE06's valence-band top lies 0.78 eV below r²SCAN's, and its conduction-band bottom 0.17 eV above r²SCAN's, whose gap is 1.80 eV with the supercell's settings. These values leave out spin–orbit coupling, which hardly changes the ground state's gap. Unless it is said below, a deep level stays put while those edges move, so its depth changes by that edge's shift.", "The formation energies and levels are from single points in our DFT code with r²SCAN, at the same k-point, on the structures that VASP relaxed: the perfect cell's and the defect's at charges of +3, +2, +1, 0 and −1, and also as the trapped hole distorts it. The elements' energies are our DFT code's too, as the chemical potentials are. The structures, the spins, the orbitals that decide which states count and the relaxation that follows a capture are VASP's. So are r²SCAN's own gap and band edges above, and the energy by which the perfect crystal traps a carrier, which therefore compares only roughly with the energies here.", "At the level (0/−1) the hole is localised on a single O (one with 1 In, 1 Mg and 1 Sn neighbours). Its energy is taken from the orbital that it empties, in the distorted cell with that orbital filled, since r²SCAN would spread it out, and moves with the valence-band top from r²SCAN to HSE06.", "At a charge of −1, it has 6 O at 2.05 to 2.22 Å, where In had 6 O at 2.11 to 2.26 Å. At a charge of +2, with one unpaired electron and 65% of the atoms' spin on two O, it has 5 O at 1.93 to 2.16 Å, where In had 6 O at 2.11 to 2.26 Å (of which 1 O is now 2.70 Å away), and lies 0.4 Å off the site, and one O atom has moved 1.4 Å off its site. At a charge of 0 the defect has the localised hole. 75% of its orbital is on one O. The O's bond to Sn, of 2.04 Å, lengthens by 0.08 Å, its bond to Mg, of 2.09 Å, hardly changes, and its bond to In, of 2.16 Å, lengthens by 0.09 Å. The O moves 0.25 Å relative to those neighbours.", "These energies put the crystal 40 meV per atom above its competing phases of other formulas, so it is taken as level with them, which narrows the chemical potentials' range or fixes them.", "At a charge of 0 the defect can capture an electron from the conduction-band bottom, which frees 1.61 eV. The atoms then move, by 3.0 amu^½ Å in mass-weighted distance, and give 1.03 eV to phonons, so the emission peaks at 0.58 eV. Of that relaxation, 0.32 eV is the correction for the cell's size, mostly for the ions' polarisation beyond it. The motion and its forces are only those within the cell. By the forces that set off that motion, the phonons' mean energy is 51 meV, and so the Huang–Rhys factor is 20. That makes the band 0.54 eV wide at half its height in the cold, and 0.62 eV at 300 K. The two states' parabolas cross 0.08 eV up, which is the classical barrier to capture without light. Any error in HSE06's gap passes into these energies. Stiff modes rule the phonons' mean energy, so the Huang–Rhys factor is a lower bound. By these energies so much of what the capture frees goes to phonons that it would hardly give light, so its peak and width are only for information. In our tests in GaN, this method's emission peaks were 0.15 to 0.9 eV too low.", "The closed shell at a charge of +1 came out unstable beside a stable open one, from whose structure it wasn't started. So a lower form or spin of it may have been missed, and its energy and levels aren't settled. By this method a hole also traps itself in the perfect crystal, by 0.64 eV, so no more than the rest of its depth binds it to the defect.", "These numbers aren't settled, and are only for information. With the Fermi level at the valence-band top, the formation energy came out at 1.36 eV at a charge of +1.", "Its structure at a charge of +1 isn't described here, and may differ by bonds that are broken or made. Only the nearest neighbours are listed, so longer bonds may be left out. HSE06 often makes so wide a gap too narrow, by a few tenths of an eV or, in the widest, by over 2 eV, so levels may lie further from one edge or both than is given, and one just inside the true gap may be missed. The edges' error also passes into the formation energies of charged states, and of those with a shallow or localised carrier.", "Another form of this crystal is 1 meV per atom lower, so this one may be unstable to a distortion that this supercell can't hold.", "With two or more holes, this defect may have a lower structure than the search found, since two O atoms can then bond, and not every pair was tried. So the values that this is likeliest to change aren't given, and the others are for the structures that were found."]}, "run_times": {"this_property": ["Our DFT code, r²SCAN single point, 8 runs: from 17 s (19 atoms, 48 k-points) to 89 s (76 atoms, 1 k-point, spin-polarised) on 4 vCPUs, summing to 4.1 min.", "Our DFT code, HSE06 single point with band energies (19 atoms, 48 k-points, bands at 1 k-point): 2.6 min on 16 vCPUs (AMD EPYC).", "Our DFT code, r²SCAN single point with band energies (19 atoms, 100 k-points, bands at 4 k-points): 13 s on 16 vCPUs (AMD EPYC).", "Our DFT code, r²SCAN single point with band energies (19 atoms, 100 k-points, bands at 14 k-points): 98 s on 4 vCPUs (Intel Xeon).", "Our DFT code, r²SCAN DFPT Γ-point phonons, permittivity and Born charges with their ground state (19 atoms, 75 k-points, further k-points of its own for the field's response): 5.1 min on 16 vCPUs (AMD EPYC).", "pydefect, finite-size charge corrections, 26 runs: 2 to 4 s each on 4 vCPUs, summing to 62 s.", "Its runs, timed or not, include those on the perfect crystal, and any on an element, but not those behind its hull of competing phases."]}}